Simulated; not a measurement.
{"formula": "Cd2VO3(PO4)", "space_group": "Cm", "property": "band gap", "method": {"name": "HSE06, without phonons or spin–orbit coupling, but for the values that name the coupling", "program": "dft"}, "notes": ["HSE06's band edges were sought on its k-mesh, at points where the ground state's bands lie at or near their edges, and where its own levels pointed to a narrower gap. So a place that symmetry doesn't fix is usually taken from those bands, and is only rough.", "Coordinates of k are in the reciprocal axes of the conventional cell."], "structure": {"cell": {"a": 6.972, "b": 8.948, "c": 4.786, "beta": 102.44}, "sites": [["Cd", "4b", 0, 0.1944, 0], ["V", "2a", 0.2915, 0, 0.5864], ["P", "2a", 0.7305, 0, 0.4067], ["O", "2a", 0.133, 0, 0.2675], ["O", "2a", 0.5301, 0, 0.5077], ["O", "2a", 0.8914, 0, 0.6802], ["O", "4b", 0.2354, 0.3579, 0.2287], ["O", "4b", 0.2667, 0.1553, 0.7759]], "relaxed_in": "r²SCAN", "starting_structure": "a calculated one from the Open Quantum Materials Database"}, "values": {"band_gap_eV": 4.41, "gap_type": "indirect", "valence_top_at": "zone-boundary point k = (0, 0, 0.5)", "conduction_bottom_at": "near k = (0.3, 0, −0.13)", "least_direct_gap_eV": 4.56, "least_direct_gap_at": "zone-boundary point k = (0, 0, 0.5)", "band_gap_with_spin_orbit_eV": 4.41}, "ground_state": {"method": "r²SCAN", "program": "dft", "energy_above_hull_meV_per_atom": 0, "band_gap_eV": 3.24, "magnetic_order": "none"}, "notes_on_the_results": {"notes": ["Spin–orbit coupling doesn't change the gap in r²SCAN on this structure, and so is taken not to change HSE06's."], "on_the_method": {"known_error": "In our tests on 35 oxides of early transition metals to which it gave over 4 eV, HSE06's gap was always wider than the measured one, mostly an edge of absorption, by 1.0 eV on average."}}, "run_times": {"this_property": ["HSE06 single point with band energies (11 atoms, 36 k-points, bands at 7 k-points): 8 s on 16 vCPUs (AMD EPYC).", "r²SCAN+SOC single point with band energies (11 atoms, 75 k-points, with a search for the band edges over many further k-points): 19 s on 16 vCPUs (AMD EPYC).", "Together these used 7.2 vCPU-minutes.", "Of these, the runs added for a study of the band edges with spin–orbit coupling (methods run: r²SCAN+SOC) used 5.1 vCPU-minutes.", "A calculation may also rest on runs that weren't added for it."]}}